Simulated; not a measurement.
{"formula": "Yb(SeO3)F", "space_group": "P-1", "property": "magnetic ground state among collinear orders", "method": {"name": "r²SCAN", "program": "dft", "known_error": "On compounds of Ce, Yb and the actinides in our tests, it told rightly whether a magnet has a net moment or is an antiferromagnet in 29 of 41, and gave moments to 30 of 43 that have no magnetic order. Its competing phases and elements may have used any of our builds. Put on one zero, their energies agreed within 0.13 meV per atom in nine of ten, but about one magnetic run in fifty ended in another state."}, "notes": ["The moments are spins alone, and a site's is that within a sphere whose radius is about 0.4 of its atom's shortest bond.", "The values with spin–orbit coupling rest on a further run, with no atom moved and the spins started along c. All the others leave it out.", "r²SCAN binds trivalent Yb too weakly, by about 0.6 eV for each Yb atom beyond its usual error, and divalent YbCl₂ by 0.4, in our tests against measurement. It also puts Yb's filled 4f levels too high, which narrows the gap of a compound of divalent Yb or closes it.", "Beside the open 4f shell of trivalent Ce, Eu or Yb, the gap in r²SCAN usually opens at the 4f levels, and was 4 to 8 times too narrow in our tests on five oxides."], "caution": "Some of these results are doubtful; see the notes after them.", "values": {"magnetic_order": "antiferromagnetic", "kind_of_order_is_decided_in_this_method": false, "net_moment_μB_per_formula_unit": 0.0, "site_moments_μB": {"Yb": [0.95, -0.95]}, "with_spin_orbit": {"sizes_of_spin_moments_μB": {"Yb": 0.87}}, "without_it_on_the_same_k_points": {"sizes_of_spin_moments_μB": {"Yb": 0.95}}}, "structure": {"cell": {"a": 4.289, "b": 6.454, "c": 6.833, "alpha": 92.85, "beta": 95.56, "gamma": 96.31}, "sites": [["Yb", "2i", 0.0383, 0.1354, 0.2581], ["Se", "2i", 0.1811, 0.3562, 0.7829], ["O", "2i", 0.0112, 0.8176, 0.0723], ["O", "2i", 0.0908, 0.4848, 0.2768], ["O", "2i", 0.1333, 0.1735, 0.5871], ["F", "2i", 0.4611, 0.8384, 0.7622]], "relaxed_in": "r²SCAN", "starting_structure": "a guess, made by putting other elements into another crystal's structure, and relaxing or resizing it with learned potentials"}, "ground_state": {"method": "r²SCAN", "program": "dft", "energy_above_hull_meV_per_atom": 0}, "notes_on_the_results": {"notes": ["By their coarse meshes of k-points, the list's energies can be several meV off.", "The runs in the list of orders had another structure, spin state or filling of the orbitals than the ground state, so their energies don't measure the coupling of its spins.", "The crystal's relaxation began in space group P2_1/m with 12 atoms in the primitive cell, and didn't keep that symmetry.", "The magnetic order is undecided, since the lowest states are too close to rank with confidence. One of them has a net moment of 1.0 μB per formula unit, and the values are for another. Spins are opposed in all of the Yb–Yb pairs at 3.83 Å and in none at 4.29 Å. The spins form alternating (001) layers, 3.3 to 3.5 Å apart. The pairs that F bridges at over 140° are Yb–F–Yb at 4.29 Å (168°), all parallel.", "No state is clearly lower than this one, of those found from 20 collinear starts. The list's distances and energies, per Yb, are from rougher runs with fewer k-points, on one structure from earlier in the search, far from the final one. With the two compared states relaxed and with the full k-points, this state lies 0.2 meV per Yb below parallel spins. The gap depends on the order: in r²SCAN and on the same k-points, another state, with a net moment of 1.0 μB per formula unit, has a gap that is 0.06 eV narrower. The list leaves out further states, from +0.5 up.", "Parallel spins gain 41 meV per Yb by a distortion that changes the crystal's symmetry, to which an opposed order led, and the comparison allows for that. Much of that gain may come from another filling of the f orbitals, and not from the atoms' moves."]}}